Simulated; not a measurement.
{"formula": "ScRhAl2", "space_group": "Cmcm", "property": "plasma frequency and Fermi velocity", "method": {"name": "r²SCAN", "program": "The DFT code and BoltzTraP2 26.3.1", "known_error": "In our tests on 28 metals, its plasma frequencies missed the measured ones by 13% in the median and were mostly too high, most of all in the magnets Fe and FeSn, at 1.7 and 2.6 times the measured."}, "notes": ["BoltzTraP2 interpolated the bands from 4808 irreducible k-points. The sums over the Fermi surface are at 300 K, without spin–orbit coupling. The plasma frequency is Drude's, unscreened. All electrons are taken to have one mean free path λ, which isn't calculated. Correlations that make electrons heavier are left out."], "structure": {"cell": {"a": 4.134, "b": 9.485, "c": 6.938}, "sites": [["Sc", "4c", 0, 0.0686, 0.25], ["Rh", "4c", 0, 0.7899, 0.25], ["Al", "8f", 0, 0.3544, 0.0528]], "relaxed_in": "r²SCAN", "starting_structure": "a calculated one from the Alexandria database"}, "values": {"plasma_frequency_eV": 4.62, "rms_fermi_velocity_1e5_m_per_s": 4.9, "resistivity_times_mean_free_path_1e-16_ohm_m2": 11.8, "lowest_plasma_frequency_eV": 4.34, "highest_plasma_frequency_eV": 4.76, "resistivity_times_mean_free_path_along_best_axis_1e-16_ohm_m2": 11.0, "resistivity_times_mean_free_path_along_worst_axis_1e-16_ohm_m2": 13.4}, "ground_state": {"method": "r²SCAN", "program": "dft", "energy_above_hull_meV_per_atom": 52, "magnetic_order": "none"}, "notes_on_the_results": {"notes": ["The plasma frequency is 4.76 eV along a, 4.75 along c and 4.34 along b, with a root mean square of 4.62. On their own k-mesh, these sums have 0.58 states per eV and atom at the Fermi level.", "The resistivity times λ is 11.0 × 10⁻¹⁶ Ω m² along c, 11.4 along a and 13.4 along b, with a harmonic mean of 11.8."]}, "run_times": {"this_property": ["r²SCAN single point with band energies (8 atoms, 400 k-points, bands at 108 k-points): 18 s on 4 vCPUs (Intel Xeon).", "r²SCAN single point with band energies, 10 runs (8 atoms, 400 k-points): from 7 s (bands at 264 k-points) to 34 s (bands at 1,777 k-points) on 16 vCPUs, summing to 2.7 min.", "BoltzTraP2, band interpolation and Boltzmann transport, 4 runs (8 atoms): from 6 s (5 bands, 642 irreducible k-points) to 17 s (6 bands, 1,777 irreducible k-points) on 4 vCPUs (AMD EPYC), summing to 38 s.", "BoltzTraP2, band interpolation and Boltzmann transport (8 atoms, 6 bands, 4,808 irreducible k-points): 62 s on 32 vCPUs (AMD EPYC).", "Together these used 79 vCPU-minutes."]}}